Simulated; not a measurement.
{"formula": "La2CoPtO6", "space_group": "P2_1/c", "property": "lattice thermal conductivity", "of": {"temperature_K": 300}, "method": {"name": "the phonons' Boltzmann equation with three-phonon, four-phonon and isotope scattering but none by spins, and wave-like tunnelling between branches, on forces from r²SCAN+U", "program": "The DFT code, phono3py 4.13 and FourPhonon 1.3, with our own scripts for the force constants", "known_error": "In our test of r²SCAN near 300 K on 44 crystals that are bonded in three dimensions, it lay typically 13% above single crystals' measured values and 50% above polycrystals', and one in ten was off by a factor of 2. None of those was a metal or a magnet, or held hydrogen."}, "notes": ["Those differ slightly, which adds to the error of any difference between the runs, and can by itself fail a check.", "The crystal is taken as perfectly ordered, and any mixing of its elements on one kind of site, as in a solid solution, would usually lower the conductivity, and greatly if their masses differ widely.", "The conductivity is a mean over directions, for the perfect lattice as it is at 0 K, whether or not that survives to this temperature.", "The force constants were fitted to the forces in 34 randomly displaced supercells, with Born charges found by perturbation theory with PBEsol+U, on the crystal as relaxed in that, with a U of 3.32 eV on Co.", "The forces are those of the antiferromagnetic state that was calculated, at 0 K. Heat that the spins carry is left out, and so is their scattering of phonons. That scattering would lower the lattice's part, above all where the spins are disordered. In our test at 300 K, MnF₂, MnO and MnTe, and NiO and Fe₂O₃ with a U, came out at 0.7 to 1.4 times their measured conductivities, but Cr₂O₃ at 3.4 times.", "The strongest bonds set the cubic forces' share, which says little of a loosely held atom.", "The carriers' medians are weighted by the heat that each mode carries, and that of the free path needn't be the product of the other two. These medians follow whichever modes still carry the heat, so more scattering can raise them.", "Branches are counted from the lowest at each wavevector.", "The phonons' mesh has 315 wavevectors, and a listed mode's share of the heat is that of all its equivalent wavevectors together. The modes nearest Γ also stand for the longer waves that the mesh misses, so their shares, and those of the lowest frequencies, depend on the mesh.", "Tunnelling between branches is in the conductivity, and is left out of the shares of the heat and of the medians.", "The grains' walls are taken to scatter every phonon. The values by axis within one grain have the bulk crystal's tunnelling.", "The heat capacity and the diffusivity too are the vibrations' alone.", "Wavevectors q are in the reciprocal axes of the conventional cell.", "The values leave out spin–orbit coupling.", "The remaining notes are on the crystal's structure and ground state.", "In our tests on oxides, the gap in r²SCAN with a U missed measured ones by 0.5 eV on average, and was about as often too wide as too narrow.", "r²SCAN+U can choose the wrong magnetic order, or give one to a crystal that really has none."], "values": {"conductivity_W_per_m_K": 4.7, "conductivity_by_axis_W_per_m_K": {"a": 4.9, "b": 4.1, "c": 4.8}, "principal_conductivities_W_per_m_K": [4.1, 4.8, 5.1], "isotopically_pure_conductivity_W_per_m_K": 4.7, "conductivity_in_100_nm_grains_W_per_m_K": 3.2, "conductivity_by_axis_within_one_100_nm_grain_W_per_m_K": {"a": 3.3, "b": 2.9, "c": 3.2}, "frequency_below_which_heat_is_carried_in_100_nm_grains_cm-1": {"50%": 62, "90%": 187}, "percent_of_heat_by_the_lowest_three_branches_in_100_nm_grains": 63, "lattice_thermal_diffusivity_mm2_per_s": 1.7, "isochoric_heat_capacity_MJ_per_m3_K": 2.68, "heat_carriers": {"median_free_path_nm": 38, "median_speed_km_per_s": 2.5, "median_lifetime_ps": 15, "percent_of_heat_capacity_that_carries_half_the_heat": 0.67}, "frequency_below_which_heat_is_carried_cm-1": {"50%": 53, "90%": 150}, "percent_of_heat_by_frequency_cm-1": {"0 to 50": 48, "50 to 100": 35, "100 to 150": 7, "150 to 200": 4, "200 to 250": 1, "250 to 300": 1, "over 300": 5}, "percent_of_heat_by_branch": {"1": 22, "2": 24, "3": 28, "4": 2, "5": 4, "6": 1, "7 to 60": 17}, "modes_that_carry_the_most_heat": [{"branch": 3, "at": "q = (1/9, 0, −1/5)", "equivalent_wavevectors": 2, "frequency_cm-1": 40, "speed_km_per_s": 5.1, "lifetime_ps": 47, "percent_of_heat": 5.0}, {"branch": 3, "at": "q = (1/9, 0, 0)", "equivalent_wavevectors": 2, "frequency_cm-1": 44, "speed_km_per_s": 5.2, "lifetime_ps": 38, "percent_of_heat": 4.4}, {"branch": 3, "at": "q = (0, 1/7, 1/5)", "equivalent_wavevectors": 4, "frequency_cm-1": 62, "speed_km_per_s": 4.9, "lifetime_ps": 18, "percent_of_heat": 3.3}, {"branch": 3, "at": "q = (1/9, 1/7, 0)", "equivalent_wavevectors": 4, "frequency_cm-1": 62, "speed_km_per_s": 4.9, "lifetime_ps": 16, "percent_of_heat": 2.9}, {"branch": 3, "at": "q = (1/9, 1/7, −1/5)", "equivalent_wavevectors": 4, "frequency_cm-1": 58, "speed_km_per_s": 4.8, "lifetime_ps": 16, "percent_of_heat": 2.8}, {"branch": 3, "at": "q = (0, 1/7, 0)", "equivalent_wavevectors": 2, "frequency_cm-1": 39, "speed_km_per_s": 4.3, "lifetime_ps": 29, "percent_of_heat": 2.7}, {"branch": 3, "at": "q = (0, 0, 1/5)", "equivalent_wavevectors": 2, "frequency_cm-1": 45, "speed_km_per_s": 5.2, "lifetime_ps": 20, "percent_of_heat": 2.2}, {"branch": 2, "at": "q = (0, 0, 1/5)", "equivalent_wavevectors": 2, "frequency_cm-1": 24, "speed_km_per_s": 2.9, "lifetime_ps": 55, "percent_of_heat": 1.9}], "heat_capacity_weighted_anharmonic_linewidth_percent_of_frequency": 2.4, "cubic_forces_at_classical_thermal_displacements_percent_of_harmonic": 17, "four_phonon_percent_of_heat_carrying_phonons_scattering": 6, "tunnelling_percent_of_conductivity": 8}, "structure": {"cell": {"a": 5.576, "b": 5.719, "c": 9.688, "beta": 125.13}, "sites": [["La", "4e", 0.2385, 0.0482, 0.7501], ["Co", "2a", 0, 0, 0], ["Pt", "2d", 0.5, 0, 0.5], ["O", "4e", 0.1611, 0.2022, 0.4543], ["O", "4e", 0.251, 0.7105, 0.4518], ["O", "4e", 0.3403, 0.024, 0.2521]], "relaxed_in": "r²SCAN+U (U = 2.3 eV on Co)", "starting_structure": "a calculated one from the Open Quantum Materials Database"}, "ground_state": {"method": "r²SCAN+U", "program": "dft", "energy_above_hull_meV_per_atom": 0, "magnetic_order": "antiferromagnetic"}, "notes_on_the_results": {"notes": ["The direction of the lowest principal value lies along b.", "The conductivity would be 6% higher without four-phonon scattering, and unchanged in the relaxation-time approximation.", "Our own correction for the longest sound waves, which phono3py's mesh samples poorly, gives 16% of the conductivity.", "Tunnelling isn't calculated again for the mean values without four-phonon scattering, with one isotope of each element and in grains, but is held at 0.35 W/(m K).", "By the fitted force constants, the lowest optical mode at Γ is 77 cm⁻¹, with 77% of its kinetic energy on La and 14% on Pt; and the lowest mode of the waves that double the cell, at q = (0, 0, 1/2), is 53 cm⁻¹, moving the atoms mostly along a, with 51% of its kinetic energy on La, 27% on Pt and 14% on O.", "A separate calculation of its harmonic spectrum, by frozen waves, found no imaginary mode at its own wavevectors."]}, "run_times": {"this_property": ["Drawing of randomly displaced supercells: 3 s on 4 vCPUs (Intel Xeon).", "r²SCAN+U single point, 33 runs (spin-polarised): from 1.9 min (120 atoms, 4 k-points) to 32 min (200 atoms, 6 k-points) on 16 vCPUs (AMD EPYC), summing to 6.7 h.", "r²SCAN+U single point (200 atoms, 6 k-points, spin-polarised): 29 min on 32 vCPUs (AMD EPYC).", "r²SCAN+U single point, with its SCF unconverged, 4 runs (spin-polarised): from 38 min (160 atoms, 3 k-points) to 88 min (200 atoms, 2 k-points) on 16 vCPUs (AMD EPYC), summing to 4.3 h.", "r²SCAN+U single point, 5 runs (spin-polarised): from 35 min (200 atoms, 1 k-point) to 3.1 h (200 atoms, 2 k-points) on 32 vCPUs, summing to 11 h.", "r²SCAN+U single point, unfinished (160 atoms, 6 k-points, spin-polarised): 5.0 h on 16 vCPUs (AMD EPYC).", "PBEsol+U single point, 2 runs (40 atoms, 16 k-points, spin-polarised): 47 to 95 s each on 4 vCPUs (AMD EPYC).", "PBEsol+U single point (40 atoms, 80 k-points, spin-polarised): 50 s on 16 vCPUs (AMD EPYC).", "PBEsol+U search for the lowest filling of the orbitals (40 atoms, 9 k-points, spin-polarised, light settings): 3.1 min on 4 vCPUs (AMD EPYC).", "PBEsol+U relaxation (40 atoms, 16 k-points, spin-polarised, 6 steps): 45 s on 16 vCPUs (AMD EPYC).", "PBEsol+U single point with band energies, 3 runs (40 atoms, 80 k-points, spin-polarised): from 59 s (bands at 42 k-points) to 91 s (bands at 61 k-points) on 16 vCPUs (AMD EPYC), summing to 3.8 min.", "PBEsol+U DFPT permittivity and Born charges with their ground state (40 atoms, 32 k-points, 128-point k-mesh for the field's response in a reduced basis, spin-polarised): 8.8 min on 32 vCPUs (AMD EPYC).", "phono3py and FourPhonon, phonon Boltzmann transport with three-phonon scattering and randomly sampled four-phonon processes, after a fit of force constants to given forces (20 atoms, 315 three-phonon q-points): 5.3 min on 16 vCPUs (AMD EPYC).", "Together these used 619 vCPU-hours."]}}